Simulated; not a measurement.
{"formula": "Mg2Ir2AgZn5", "space_group": "P4/mbm", "property": "orbital make-up of the electronic states", "method": {"name": "r²SCAN, with Löwdin's projections of the states", "program": "our DFT code", "known_error": "In our tests on 61 crystals, our DFT code and VASP agreed within 0.05 eV on a centre and 1 point on a share nine times in ten, but another choice of orbitals often changes a share by 10 to 60% of itself, and typically moves a centre by 0.1 eV, or by 0.3 for an early metal's d and 0.7 for a metal's p."}, "notes": ["Our DFT code projects the states on free atoms' orbitals, made orthogonal by Löwdin's method, and our own script averages over energy, so counts and shares are approximate.", "A shell's centre is the mean energy of the middle 80% of its filled states, over all its element's atoms, and its marks are the means around their 10% and 90% points. Its count includes its share of the bonds, so a formally empty shell has one too.", "In our tests against measurement (in arXiv:1505.05245 and arXiv:2007.11150), r²SCAN put the d states of Zn and Cd 1.6 to 3.2 eV too high.", "Energies are from the Fermi level, and states are counted down to −12 eV, or −17 for Zn 3d. A shell may have gaps between its marks, so its centre is a mean and needn't be a level. Weight in a distant band can pull a mark far out, and the centre too.", "Densities of states are of both spins, and are converged to about 5%, except beside narrow peaks and in dips. Those at the Fermi level are averaged over about 0.1 eV, so beside a steep edge they take in its tail.", "These states are calculated without spin–orbit coupling, which would split Ir 5d."], "caution": "Some of these results are doubtful; see the notes after them.", "structure": {"cell": {"a": 8.975, "c": 3.992}, "sites": [["Mg", "4g", 0.1702, 0.6702, 0], ["Ir", "4g", 0.3755, 0.8755, 0], ["Ag", "2a", 0, 0, 0], ["Zn", "2c", 0, 0.5, 0.5], ["Zn", "8j", 0.0736, 0.2034, 0.5]], "relaxed_in": "r²SCAN", "starting_structure": "a calculated one from the Alexandria database"}, "values": {"filled_shells": {"Ir 5d": {"electrons_per_atom": 8.7, "centre_eV": -2.56, "lower_mark_eV": -4.9, "upper_mark_eV": -1.2}, "Ag 4d": {"electrons_per_atom": 9.9, "centre_eV": -5.17, "lower_mark_eV": -6.3, "upper_mark_eV": -4.3}, "Zn 3d": {"electrons_per_atom": 10.0, "centre_eV": -7.56, "lower_mark_eV": -8.0, "upper_mark_eV": -7.1}}, "states_at_the_fermi_level_per_eV_per_atom": 0.22, "mean_states_per_eV_per_atom_in_ranges_from_the_fermi_level": {"−1.5 to 0 eV": 0.36, "−0.3 to 0 eV": 0.25, "0 to 0.3 eV": 0.25, "0 to 1.5 eV": 0.34}, "shares_at_the_fermi_level_percent": {"Ir 5d": 23, "Zn 3d": 2, "Ag 4d": 1, "the rest": 74}, "states_at_the_fermi_level_per_eV_per_atom_of_its_element": {"Ir 5d": 0.25, "Ag 4d": 0.03, "Zn 3d": 0.007}}, "ground_state": {"method": "r²SCAN", "program": "our DFT code", "energy_above_hull_meV_per_atom": 90, "magnetic_order": "none"}, "notes_on_the_results": {"notes": ["Within 1.5 eV of the Fermi level the density of states, per eV and atom and averaged over about 0.1 eV, is highest (0.63) at the lower end of that range. Within 1.5 eV of the Fermi level it is lowest (0.21) at −0.05 eV.", "The rest of the states lies in shells that aren't named, such as most elements' outer s, or in no orbital, as between the atoms. At the Fermi level it is so large that the named shells are a poor description. Most metals' empty p shells aren't projected on, so their neighbours' counts and shares take in part of that weight."]}, "run_times": {"this_property": ["Our DFT code, r²SCAN single point with density of states (20 atoms, 144 k-points, 1,088-point k-mesh for the density of states): 72 s on 16 vCPUs (Intel Xeon)."]}}